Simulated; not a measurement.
{"formula": "Cs2In2(Te4O10)(TeO3)2", "space_group": "P-1", "property": "relaxed structure and ground state", "method": {"name": "PBE+D3", "program": "dft", "in_general": "The crystal is relaxed with density functional theory in a plane-wave PAW code, using PBE+D3, with spin. That is PBE, a GGA functional, with the D3(BJ) correction for dispersion forces. DFT starts from a learned potential's guess (PET-MAD or PET-OMat) where that lies near the starting structure, and from the starting structure too where the guess goes far. A few collinear magnetic orders are tried wherever a moment survives, and the relaxation keeps the starting symmetry unless such an order lowers it. All this is at 0 K, for perfectly ordered crystals, without zero-point energy, spin–orbit coupling or a Hubbard U."}, "notes": ["Its formula, as written here, counts as 2 formula units."], "structure": {"cell": {"a": 5.849, "b": 7.809, "c": 11.297, "alpha": 79.29, "beta": 89.52, "gamma": 69.39}, "sites": [["Cs", "2i", 0.1747, 0.61, 0.3374], ["In", "1a", 0, 0, 0], ["In", "1f", 0.5, 0, 0.5], ["Te", "2i", 0.0746, 0.8303, 0.6513], ["Te", "2i", 0.2263, 0.5062, 0.9205], ["Te", "2i", 0.4833, 0.0328, 0.1619], ["O", "2i", 0.1145, 0.4538, 0.1056], ["O", "2i", 0.1706, 0.2278, 0.4221], ["O", "2i", 0.2057, 0.7517, 0.9279], ["O", "2i", 0.2481, 0.5745, 0.7324], ["O", "2i", 0.2495, 0.1294, 0.9102], ["O", "2i", 0.2633, 0.9039, 0.1573], ["O", "2i", 0.2778, 0.8219, 0.5196], ["O", "2i", 0.3845, 0.0669, 0.6766]], "relaxed_in": "PBE+D3", "starting_structure": "a measured one from the Crystallography Open Database", "before_relaxation": {"space_group": "P-1", "cell": {"a": 5.808, "b": 7.746, "c": 11.288, "alpha": 79.55, "beta": 89.42, "gamma": 69.38}, "sites": [["Cs", "2i", 0.1813, 0.61, 0.3391], ["In", "1a", 0, 0, 0], ["In", "1f", 0.5, 0, 0.5], ["Te", "2i", 0.0766, 0.8259, 0.6523], ["Te", "2i", 0.2215, 0.5085, 0.9205], ["Te", "2i", 0.4861, 0.0241, 0.1659], ["O", "2i", 0.1107, 0.465, 0.1026], ["O", "2i", 0.1648, 0.2218, 0.4293], ["O", "2i", 0.184, 0.7561, 0.9228], ["O", "2i", 0.2338, 0.5731, 0.7342], ["O", "2i", 0.2395, 0.1287, 0.9023], ["O", "2i", 0.2743, 0.8955, 0.1481], ["O", "2i", 0.2936, 0.8137, 0.5306], ["O", "2i", 0.4068, 0.0767, 0.6727]]}}, "values": {"volume_Å3_per_atom": 18.22, "density_g_per_cm3": 5.32, "formation_energy_eV_per_atom": -1.307, "band_gap_eV": 3.03, "least_direct_gap_eV": 3.03, "magnetic_order": "none"}, "measured": ["Measured at 298 K: a = 5.808 Å, b = 7.746 Å, c = 11.288 Å, α = 79.55°, β = 89.42° and γ = 69.38° (Bae et al., Inorganic Chemistry, 2014; COD 4341257). The relaxed volume is 1.5% larger. In the measured cell, the relaxed fractional coordinates put every atom within 0.18 Å of its measured place."], "notes_on_the_results": {"notes": ["Relaxed Cs₂In₂(Te₄O₁₀)(TeO₃)₂ (its formula unit is taken as CsInTe₃O₈): space group P-1, 26 atoms in the primitive cell, 18.22 Å³ per atom, 5.32 g/cm³", "Neighbours: Cs has 10 O at 2.96 to 3.83 Å [1 more O at 4.18 Å]. In1 and In2 have 6 O at 2.16 to 2.20 Å [InO₆ octahedron, angles 86 to 94°]. Te1 and Te3 have 3 O at 1.89 to 1.94 Å [TeO₃ trigonal pyramid]. Te2 has 4 O at 1.90 to 2.19 Å. O1 has 2 Te at 1.92 and 2.19 Å (102° apart) and 1 Cs at 3.16 Å. O2 and O7 have 1 Te at 1.89 Å, 1 In at 2.16 to 2.20 Å (Te–O–In 118°) and 2 Cs (1 at 2.97 to 3.05 and 1 at 3.53 to 3.83 Å). O3 has 1 Te at 1.90 Å and 1 In at 2.19 Å (Te–O–In 144°). O4 has 2 Te at 1.94 and 2.11 Å (118° apart) and 2 Cs at 3.32 and 3.43 Å. O5 and O8 have 1 Te at 1.90 to 1.92 Å, 1 In at 2.19 to 2.20 Å (Te–O–In 115 to 135°) and 1 Cs at 3.34 to 3.55 Å. O6 has 1 Te at 1.90 Å, 1 In at 2.20 Å (Te–O–In 117°) and 1 Cs at 2.96 Å. The shortest Cs–Te distance is 4.12 Å.", "Formation energy: −1.307 eV per atom, from bcc Cs (space group Im-3m), fcc In (space group Fm-3m, not its usual form), trigonal Te (space group P3_121) and O₂ molecules.", "Magnetism: no moments survive from a start with parallel spins.", "Band gap (PBE+D3): 3.03 eV, direct, at the zone-boundary point k = (0.5, 0.5, 0.5). The conduction bands are as low at a point near k = (0.54, 0.36, 0.41), to within 0.01 eV. Here k is in the reciprocal axes of the conventional cell."]}, "run_times": {"this_calculation": ["The learned potential PET-MAD, first guess at the structure, which DFT may not use (26 atoms): 19 s on 4 vCPUs (Intel Xeon).", "PBE+D3 single point, 2 runs (26 atoms): 8 s (24 k-points, spin-polarised) and 15 s (100 k-points) on 16 vCPUs (AMD EPYC).", "PBE+D3 relaxation (26 atoms, 24 k-points, 9 steps): 12 s on 16 vCPUs (AMD EPYC).", "PBE+D3 single point with band energies, 3 runs (26 atoms, 24 k-points): from 9 s (bands at 30 k-points) to 15 s (bands at 87 k-points) on 16 vCPUs (AMD EPYC), summing to 35 s.", "s-dftd3, D3 dispersion energies at several volumes (26 atoms): 1 s on 4 vCPUs (Intel Xeon).", "Together these used 20 vCPU-minutes."]}}